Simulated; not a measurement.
{"formula": "Y3Ir2Cu", "space_group": "Pnma", "property": "Mössbauer parameters", "of": {"nucleus": "193Ir"}, "method": {"name": "r²SCAN", "program": "dft", "known_error": "These runs use's own PAW data, which differ from the ground state's."}, "notes": ["Spin–orbit coupling is left out, which can move the gradients at and beside Ir. In our tests it moved some heavy elements' by next to nothing, and Bi's in Bi₂Se₃ by over half.", "Where the asymmetry is near 1, the signs and Vzz's axis say little."], "values": {"sites": {"Ir1": {"isomer_shift_mm_per_s": 2.14, "quadrupole_splitting_mm_per_s": 1.31, "Vzz_1e21_V_per_m2": 7.39, "asymmetry": 1.0}, "Ir2": {"isomer_shift_mm_per_s": 2.29, "quadrupole_splitting_mm_per_s": 2.01, "Vzz_1e21_V_per_m2": 12.8, "asymmetry": 0.33, "Vzz_axis": "at 85° to its shortest bond (to Cu)"}}, "mean_isomer_shift_mm_per_s": 2.22}, "structure": {"cell": {"a": 11.281, "b": 4.13, "c": 11.096}, "sites": [["Y", "4c", 0.0496, 0.25, 0.1222], ["Y", "4c", 0.2046, 0.25, 0.8141], ["Y", "4c", 0.3811, 0.25, 0.0652], ["Ir", "4c", 0.3143, 0.25, 0.501], ["Ir", "4c", 0.483, 0.25, 0.811], ["Cu", "4c", 0.129, 0.25, 0.3745]], "relaxed_in": "r²SCAN", "starting_structure": "a calculated one from the Alexandria database"}, "ground_state": {"method": "r²SCAN", "program": "dft", "energy_above_hull_meV_per_atom": 25, "magnetic_order": "none"}, "notes_on_the_results": {"notes": ["The parameters are for atoms at rest. Velocities are for the γ ray of 73 keV. The splitting has the sign of eQVzz, for the ground level's tabulated quadrupole moment Q of +751 mb (Stone, IAEA, INDC(NDS)-0833, 2021). A site's number counts its element's sites in the structure's order.", "At Ir1 the asymmetry is so near 1 that the quadrupole splitting and Vzz have no sign.", "By Löwdin's projections in the DFT code, Ir1's d orbitals hold 8.26 electrons, and dxy + dx²−y² − (dxz + dyz)/2 − dz² is +0.04, with z along the axis of Vzz; Ir2's d orbitals hold 8.27 electrons, and dxy + dx²−y² − (dxz + dyz)/2 − dz² is −0.04, with z along the axis of Vzz. These counts move charge from anions to cations, so they compare only between sites with like neighbours, and to about 0.03 electron. A positive imbalance makes Vzz more positive, but uneven p orbitals, which aren't counted, often outweigh it.", "The isomer shift is against Ir metal, from the density at the nucleus by a straight line that is fitted to the measured shifts of 7 sites. So few sites make the known error itself unsure, and five of them are complex ions, which we calculated in salts of our own choice."]}, "run_times": {"this_property": ["r²SCAN single point with electric field gradients (24 atoms, 352 k-points): 1.8 min on 16 vCPUs (Intel Xeon).", "r²SCAN single point with electric field gradients on a coarser k-mesh as a check (24 atoms, 192 k-points): 4.5 min on 4 vCPUs (Intel Xeon).", "r²SCAN single point (24 atoms, 192 k-points): 90 s on 16 vCPUs (Intel Xeon).", "Together these used 71 vCPU-minutes."]}}